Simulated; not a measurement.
{"step": "CHC(O)O* → CC(O)O* + H*", "face": "Ir(211)", "about": "Part of a network of reactions for the thermal atomic layer deposition of Ir on itself. The slab was cut from the crystal at rev-vdW-DF2's lattice (a = 3.859 Å), and is 8.5 Å thick, with its lowest 50% of atoms held. It has (111) terraces three atoms wide, between (100) steps. In rev-vdW-DF2's tests of this slab with Cl, CO and an adatom, a finer k-mesh than the energies' moved an energy of adsorption by up to 0.008 eV (0.4%), a wider cell (where the site was the same) by 0.009 eV (0.5%), and more held layers by 0.02 eV (1.2%), where the percentages are of those energies' mean size.", "method": "Plane-wave PAW DFT in our DFT code. rev-vdW-DF2 made the structures and vibrations, from starts that learned potentials proposed, and r²SCAN+rVV10, optB88-vdW and RPBE are single points on those structures. optB88-vdW is close kin to rev-vdW-DF2, so their agreement shows little, and RPBE has no dispersion, so it binds large fragments too weakly. A star marks what is adsorbed. Each fragment is alone in its cell on a clean face, where a film that grows is crowded and rough. Energies are electronic, with no zero-point energy unless they say so. The slab is Ir72, with its lowest 36 atoms held, in a cell of 1.09 nm² by 25 Å, with a dipole correction. Its k-mesh is 2×2 shifted for structures and 3×3 shifted for energies, which are extrapolated from a Gaussian smearing of 0.2 eV. Each energy had a search for lower electronic states. rev-vdW-DF2's also tested for a magnet, and the other methods have spin only where it found one. Wavenumbers are with the slab held still, so by the reduced mass the stretch of a bond to one of its atoms is too low, by up to about half where that atom is much the lighter. Reactants and products are each at their lowest found, and apart, from runs that aren't among those timed here. Atoms count as bonded within 1.22 times the sum of their covalent radii plus 0.1 Å, and hollows of different stacking aren't told apart.", "search": "The learned potential PET-MAD began 18 scans and 40 guesses with the bonds half made, and refined the lowest, which it also tried at 24 other places. Another learned potential climbed from 32 copies of the lowest tops. DFT tried 4 of the lowest paths, and a lower one may exist. Moves between sites and conformers are taken to be faster than the step. One calculator jumped between all these structures, which is the likely cause of any warning on its trajectory's energy.", "known_errors": ["Against 15 barriers of small molecules on Ru, Rh, Ir and NiAl, derived from measurements (three are those of functionals that match molecular beams, one of them RPBE), the mean absolute error was 0.41 eV (46% of the mean size) in rev-vdW-DF2, 0.50 (55%) in r²SCAN+rVV10, 0.35 (39%) in optB88-vdW and 0.16 (18%) in RPBE. On average rev-vdW-DF2 put the 7 from the gas 0.56 eV (77%) too low, the 5 splittings on the surface 0.29 eV (31%) too low and the 3 recombinations 0.28 eV (22%) too high. In rev-vdW-DF2, 29 differences between them of over 0.2 eV (0.87 on average) were 58% off, and 86% had the right sign. So rev-vdW-DF2 missed our pass mark (0.2 eV and 25%, with differences under 50% off and 85% right in sign). RPBE met it. Trends between faces are barely tested. No measured case had a halogen, a precursor or a large ligand, or was on Mo or a silicide.", "A random 162 steps were searched again on PET-MAD alone, about three times as hard and from another seed. In rev-vdW-DF2 its top was over 0.1 eV lower (about 14% of a typical barrier) in 24, and that much higher in 11. Only 10 of the lower ones were converged saddles that lead to the products, and those were at most 0.5 eV lower.", "As a test of the program alone, VASP made r²SCAN+rVV10 single points on the same structures for 1099 steps of smaller fragments without spin. Its barriers differed from our DFT code's by a mean 0.004 eV (0.6% of their mean size), and by at most 0.03."], "outcome": "The top is a saddle that was converged on DFT's forces, with a negative curvature along its mode. DFT relaxations from its two sides gave the structures before and after it. Those could stop at 0.05 eV/Å, so either may be a shelf and no true minimum. The saddle's mode hardly changes the reacting C–H distance, so it's mainly another motion, such as a turn, a slide or an approach to the slab.", "top_above_the_reactants_eV": {"rev-vdW-DF2": 0.85, "r²SCAN+rVV10": 1.0, "optB88-vdW": 0.87, "RPBE": 0.61, "range": "0.39 eV, 47% of their mean size (0.15 eV without RPBE)"}, "reaction_energy_eV": {"rev-vdW-DF2": -0.48, "r²SCAN+rVV10": -0.54, "optB88-vdW": -0.4, "RPBE": -0.62, "range": "0.22 eV, 43% of their mean size (0.14 eV without RPBE)", "signs": "agree"}, "rates": {"about": "By transition-state theory, at kT/h over the highest in free energy of the top and the two sides, with no tunnelling, diffusion or count of equivalent paths. Where two fragments meet, a constant is per site, and is to be multiplied by both coverages. The adsorbate's atoms vibrate harmonically on a rigid slab, with imaginary modes and those under 50 cm⁻¹ raised to that, which understates the entropy of what is loosely bound.", "°C": [200, 300, 400], "forward": {"rev-vdW-DF2_zero_point_change_to_the_top_eV": -0.07, "rev-vdW-DF2_prefactor_over_the_top_at_300_°C_per_s": "1.2e+13", "log10_rate_constant_per_s": {"rev-vdW-DF2": [4.7, 6.2, 7.3], "r²SCAN+rVV10": [3.2, 4.9, 6.2], "optB88-vdW": [4.5, 6.1, 7.1], "RPBE": [7.3, 8.3, 9.1], "range": [4.1, 3.4, 2.9], "range_without_RPBE": [1.5, 1.3, 1.1]}}, "backward": {"rev-vdW-DF2_zero_point_change_to_the_top_eV": 0.05, "rev-vdW-DF2_prefactor_over_the_top_at_300_°C_per_s": "5.3e+12", "log10_rate_constant_per_s": {"rev-vdW-DF2": [-2.0, 0.5, 2.4], "r²SCAN+rVV10": [-4.2, -1.2, 0.8], "optB88-vdW": [-1.4, 1.1, 2.8], "RPBE": [-0.9, 1.5, 3.2], "range": [3.3, 2.7, 2.4], "range_without_RPBE": [2.8, 2.3, 2.0]}}}, "in_rev-vdW-DF2": {"apart": {"CHC(O)O*": "C to 2 Ir; O to 1 Ir (×2)", "CC(O)O*": "C to 3 Ir; O to 2 Ir", "H*": "H to 2 Ir"}, "along_the_path": {"before": {"eV_against_the_top_on_the_structures_mesh": -0.38, "parting_C1–H2_Å": 1.11, "bonded": "C to 2 Ir; O to 2 Ir"}, "top": {"eV_against_the_top_on_the_structures_mesh": 0.0, "parting_C1–H2_Å": 1.17, "bonded": "C to 3 Ir; O to 1 Ir"}, "after": {"eV_against_the_top_on_the_structures_mesh": -0.65, "parting_C1–H2_Å": 2.36, "bonded": "C to 3 Ir; H to 1 Ir; O to 1 Ir"}}, "at_the_top": {"bonds_to_the_slab_Å": {"C1–Ir(s)": [2.06, 2.06, 2.42], "O4–Ir(s)": [2.01]}, "own_bonds_Å": {"C1–H2": 1.17, "C1–C3": 1.53, "C3–O4": 1.34, "C3–O5": 1.21}, "bader_charge_e": -0.73, "bader_charges_e": {"C1": -0.3, "H2": 0.03, "C3": 1.6, "O4": -0.99, "O5": -1.07}, "work_function_eV": {"clean": 5.53, "with_it": 6.06}, "d_band_centre_of_the_bonded_atoms_when_clean_eV": -2.17, "largest_move_of_a_slab_atom_Å": 0.12, "wavenumbers_cm-1": "11 69 136 299 318 394 505 656 692 731 854 1027 1237 1663 2215", "structure_Å": "C1 0.00 0.00 0.51; H2 1.05 -0.25 0.98; C3 -0.90 -0.32 1.71; O4 -1.49 -1.52 1.69; O5 -0.99 0.45 2.64; Ir(s) -0.41 -0.87 -1.32; Ir(s) 2.09 0.01 -0.71; Ir(s) -0.07 1.74 -0.60; Ir(s) -1.86 -2.63 0.06"}}, "doubts": ["Some of these results are doubtful; see the notes after them."], "notes_on_the_results": {"doubts": ["On a rigid slab the saddle has no imaginary mode, so its lowest one is left out of the rates."]}, "run_times": ["a search for a fragment's poses with the learned potential PET-MAD (77 atoms): 424 s on 16 vCPUs (Intel Xeon).", "a search for a step's saddles with the learned potential PET-MAD (77 atoms): 824 s on 16 vCPUs (Intel Xeon).", "rev-vdW-DF2 search for a saddle and its ends in our DFT code, with the learned potential PET-MAD choosing the steps, 2 runs (77 atoms): 719 to 844 s each on 16 vCPUs (AMD EPYC).", "rev-vdW-DF2 relaxation of a slab in our DFT code (72 atoms): 37 s on 16 vCPUs (AMD EPYC).", "rev-vdW-DF2 single point on a slab in our DFT code, with a search for lower electronic states, 3 runs (72 to 77 atoms): 23 to 339 s each on 16 vCPUs (AMD EPYC).", "r²SCAN+rVV10 single point on a slab in our DFT code, with a search for lower electronic states, 2 runs (72 to 77 atoms): 120 to 441 s each on 16 vCPUs (AMD EPYC, Intel Xeon).", "optB88-vdW single point on a slab in our DFT code, with a search for lower electronic states, 2 runs (72 to 77 atoms): 48 to 71 s each on 16 vCPUs (AMD EPYC).", "RPBE single point on a slab in our DFT code, with a search for lower electronic states, 2 runs (72 to 77 atoms): 37 to 107 s each on 16 vCPUs (AMD EPYC, Intel Xeon).", "searches for saddles and their ends with a learned potential, and not DFT (77 atoms): 25 s on one shared H100.", "rev-vdW-DF2 force constants of an adsorbate by finite differences in our DFT code (77 atoms): 1,015 s on 16 vCPUs (Intel Xeon)."]}